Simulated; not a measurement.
{"reaction": "[Zn(H₂O)₆]²⁺ + C₄H₄O₅²⁻ ⇌ [Zn(C₄H₄O₅)(H₂O)₅] + H₂O", "what": "Binding of C₄H₄O₅²⁻, to give Zn(II) with 1 × L-malate, at a net charge of 0", "ligand": {"name": "L-malate", "as_a_neutral_molecule": "C₄H₆O₅", "SMILES_without_its_movable_protons,_and_with_its_donors_numbered": "[O-:1][C@@H](CC([O-:4])=[O:5])C([O-:2])=[O:3]"}, "about": "An equilibrium in water at 25 °C and infinite dilution, of the sort that decides what wet etches, cleans and polishes dissolve and keep in solution. A complex here has one central atom, and is given in its lowest form found, with whatever number of bound waters that has. Ions and ligands are crossed to fill series, so many of these species would really precipitate, polymerise or react further, or form too slowly to be seen, and none of that is considered.", "series": ["Binding of C₄H₄O₅²⁻, to give M(II) with 1 × L-malate, at a net charge of 0", "Binding of L, with a charge of −2, to give Zn(II) with 1 × L, at a net charge of 0", "Binding of C₄H₄O₅²⁻, to give Zn(II) with n × L-malate, at a net charge of +2 − 2n"], "method": {"solvent": "There are two models of the water, both inside a continuum. The fuller one gives each solute 12 explicit outer waters, beyond any that are bound to its centre. The other has no outer waters. The continuum has no hydrogen bonds, and hydrates small or highly charged ions too weakly, so without outer waters a reaction that neutralises charge is often too favourable by many powers of ten.", "structures": "The learned potential OrbMol-v2, with a cheap continuum and corrections from DFT, searched the number of bound waters, the donors, the protons' places, the shape and the conformation. The lowest forms were then relaxed in B3LYP-D4 by PySCF, in C-PCM water with SMD's radii, with def2-SVP on H to F, def2-TZVP on heavier atoms (less the main groups' f functions), and diffuse functions on N, chalcogens and halogens. They were ranked by their free energy in ωB97M-V, the main method, less 8 kJ/mol for each bound water, which is our estimate of its gain from outer waters. The lowest was given outer waters, as were any close second and any likely form with one or two more bound waters, which may last only among outer ones. The lowest of those was then taken, by that method and the potential's vibrations, or by DFT's own where those were in doubt. It's used in every method. The model with no outer waters uses the form from which that cluster was begun, which needn't be its own lowest. Except under its clusters, a species is described below as it is with no outer waters.", "outer_waters": "The learned potential searched about 250 arrangements of the outer waters on that form, and B3LYP-D4 relaxed the whole of the likeliest cluster in which the solute keeps its protons and ligands. Its vibrations are from one-sided differences of DFT's forces, less the potential's estimate of their anharmonic error. A solute X has the chemical potential of X(H₂O)₁₂, less that of (H₂O)₁₂ at a twelfth of the liquid's concentration. One minimum so stands for the liquid's many arrangements. Bound waters may come off as it relaxes, which leaves more than 12 outer ones, and those further ones are subtracted at water's own chemical potential. The solute's conformation isn't searched again among the waters, so it may keep an inner hydrogen bond that they would really open. A free ligand, or an ion with only water's ligands, usually has the mean of two or three independent searches. Any CCSD(T) value with outer waters is ωB97M-V's, plus what CCSD(T) changes in the reaction without them, in which each proton is for this counted as H₃O⁺ less H₂O. There is none if a species has another form among the waters.", "free_energies": "All methods share the terms for nuclear motion: a rigid rotor with B3LYP-D4's unscaled harmonic vibrations, from differences of its forces, with Grimme's free-rotor entropy for modes under about 100 cm⁻¹. Small imaginary wavenumbers, which waters' nearly free turns often give, count as real. The terms include the spin's multiplicity and the symmetry number, which for a complex and its clusters is that of its donors on the nearest ideal polyhedron, halved if it's chiral and its ligand isn't. A linear complex has the whole molecule's, if that is larger. Other forms, conformers and orbital degeneracy aren't counted. Solutes are at 1 mol/L, and water is the pure liquid.", "energies": "Final energies are single points by PySCF, in the def2-TZVPD basis with density fitting, in SMD's continuum of water at 25 °C, with SMD18's radii for Br and I and at least 2 Å for each metal. Elements past Kr have def2's scalar-relativistic core potentials, and there is no other relativity, no spin–orbit coupling and no counterpoise correction. The second continuum is C-PCM, with 1.2 times the van der Waals radii (1.32 Å for H, and at least 2.4 Å for metals) and no surface tensions. The values in a vacuum are on the same structures. There most ions with two or more negative charges don't bind their last electrons, which only the basis holds in.", "water": "With outer waters, a water molecule's chemical potential is the step from (H₂O)₁₂ to (H₂O)₁₃, by the means of about 16 searches of each. Without them, it's that of one molecule in the continuum, at 55.34 mol/L.", "properties": "Charges, spins and Wiberg's bond orders are of ωB97M-V's orbitals in SMD, in intrinsic atomic orbitals that are built on the free atoms' Hartree–Fock orbitals. The frontier levels are that calculation's too, where the lowest empty one is often a diffuse state, and the dipole is about the centre of mass.", "tests": "Of 464 species that were searched again with twice the starts, 13 came out over 14 kJ/mol lower with outer waters, which is 2.5 powers of ten in a constant, and 13 as much higher. The largest fall was 25 kJ/mol. Of 925 searches of outer waters on ions that had several, 1 ended over 25 kJ/mol above their middle one, or the lower of two. Such a stray is left out, but wouldn't be noticed in a complex with a ligand, which nearly always has only one. In 189 reactions with no outer waters, ωB97M-V/def2-QZVPPD was 2.9 kJ/mol from the main method on average (4.2% of their free energies' mean size). In 189 reactions with no outer waters, ωB97M-V by Psi4 was 0.9 kJ/mol from the main method on average (1.3% of their free energies' mean size).", "runs": "The runs below include those on rival forms, whose warnings needn't apply to the forms that are used."}, "results": [{"model": "with 12 outer waters", "equation": "[Zn(H₂O)₆]²⁺ + C₄H₄O₅²⁻ ⇌ [Zn(C₄H₄O₅)(H₂O)₅] + H₂O", "known_error": "Against 553 binding constants that were measured, or follow from measured constants, ωB97M-V's values with 12 outer waters were 2.5 powers of ten off on average (50% of their mean size), with a mean error of +1.8. The other methods' average misses were: PBE0-D3(BJ) 3.3, r²SCAN-D4 2.9, CCSD(T) 2.5 (on 131). Between like-charged cases that differ only in the ion or the ligand, the 2741 changes were off by 67% of their measured mean size, and 92% of the 1754 of a power of ten or more had the right sign. Within one oxidation state, the 2708 changes were off by 67% of their measured mean size, and 92% of the 1736 of a power of ten or more had the right sign. The check of ωB97M-V, whose marks were 2 powers of ten, 50% and 85%, was missed. For the 80 with a ligand that we class, like this one, as binding by three or more donors, the mean error was +6.2, with a standard deviation of 4.0. For the 77 with this case's charges, the mean error was +2.1, with a standard deviation of 2.1. For the 45 with this ion, the mean error was +2.7, with a standard deviation of 2.1. Too few have this ligand to give an error for those.", "scatter": "Independent searches of one solute's outer waters scatter by about 6 kJ/mol, which here is a standard deviation of about 1.3 in the value.", "log₁₀ K of binding": {"ωB97M-V": 7.1, "PBE0-D3(BJ)": 7.2, "r²SCAN-D4": 7.8}, "agreement": "The 3 methods agree in sign, and span 0.7, or 10% of ωB97M-V's value. They share the structures and the model of the water, whose errors aren't in that spread."}, {"model": "with no outer waters", "equation": "[Zn(H₂O)₆]²⁺ + C₄H₄O₅²⁻ ⇌ [Zn(C₄H₄O₅)(H₂O)₅] + H₂O", "known_error": "Against 553 binding constants that were measured, or follow from measured constants, ωB97M-V's values with no outer waters were 9.3 powers of ten off on average (185% of their mean size), with a mean error of +9.3. The other methods' average misses were: PBE0-D3(BJ) 10.0, r²SCAN-D4 10.1, LC-ωPBE-D3(BJ) 10.4, CCSD(T) 9.1 (on 188). Between like-charged cases that differ only in the ion or the ligand, the 2741 changes were off by 121% of their measured mean size, and 93% of the 1754 of a power of ten or more had the right sign. Within one oxidation state, the 2708 changes were off by 120% of their measured mean size, and 93% of the 1736 of a power of ten or more had the right sign. The check of ωB97M-V, whose marks were 2 powers of ten, 50% and 85%, was missed. For the 80 with a ligand that we class, like this one, as binding by three or more donors, the mean error was +16.8, with a standard deviation of 9.9. For the 77 with this case's charges, the mean error was +10.2, with a standard deviation of 3.4. For the 45 with this ion, the mean error was +8.0, with a standard deviation of 5.3. Too few have this ligand to give an error for those.", "log₁₀ K of binding": {"ωB97M-V": 11.0, "PBE0-D3(BJ)": 11.3, "r²SCAN-D4": 12.3, "LC-ωPBE-D3(BJ)": 10.4}, "agreement": "The 4 methods agree in sign, and span 1.9, or 17% of ωB97M-V's value. They share the structures and the model of the water, whose errors aren't in that spread.", "in_another_continuum": {"ωB97M-V in C-PCM": 17.9}}], "free_energy's_parts_kJ_per_mol": {"ωB97M-V energy in a vacuum": -1571.7, "ωB97M-V SMD solvation": 1466.8, "B3LYP-D4 nuclear motion, with spin and symmetry": 42.3, "total with no outer waters": -62.7, "ωB97M-V change to the model with outer waters": 22.3, "total with 12 outer waters": -40.3}, "species": [{"species": "[Zn(H₂O)₆]²⁺", "spin": "singlet", "coordination_number": 6, "shape": "octahedral", "bonds_to_the_centre": [{"donor": "H₂O", "B3LYP-D4_lengths_Å": [2.12, 2.12, 2.121, 2.125, 2.128, 2.128], "ωB97M-V_bond_orders": [0.11, 0.11, 0.11, 0.11, 0.11, 0.11]}], "ωB97M-V_charges_e": {"Zn": 1.58, "H₂O, on average": 0.07}, "most_positive_proton": {"on": "O", "ωB97M-V_charge_e": 0.436, "B3LYP-D4_bond_length_Å": 0.971}, "ωB97M-V_levels_eV": {"highest filled": -12.048, "lowest empty": 0.319}, "ωB97M-V_dipole_D": 6.14, "ωB97M-V_SMD_solvation_energy_kJ_per_mol": -912.2, "B3LYP-D4_zero_point_energy_kJ_per_mol": 382.4, "B3LYP-D4_symmetric_stretch_of_the_bonds_to_the_centre_cm⁻¹": 347, "symmetry_number": 24, "searched": {"relaxations by the learned potential": 264, "constitutions ranked by DFT": 9, "forms that DFT began to relax": 6}, "other_forms": [{"form": "[Zn(H₂O)₅]²⁺", "spin": "singlet", "shape": "trigonal bipyramidal", "donors": {"H₂O": 5}, "free_energy_above_it_with_no_outer_waters_kJ_per_mol": {"ωB97M-V": 15.4, "PBE0-D3(BJ)": 12.4, "r²SCAN-D4": 18.5, "LC-ωPBE-D3(BJ)": 10.0}}], "its_clusters_with_outer_waters": [{"hydrogen_bonds_given_to_the_outer_waters": 12, "hydrogen_bonds_taken_from_them": 5, "ωB97M-V_charge_on_them_e": 0.56, "B3LYP-D4_bonds_to_the_centre_Å": {"H₂O": [2.102, 2.126, 2.15, 2.161, 2.169, 2.171]}, "ωB97M-V_chemical_potential_less_that_with_no_outer_waters_kJ_per_mol": -14.2}, {"hydrogen_bonds_given_to_the_outer_waters": 12, "hydrogen_bonds_taken_from_them": 5, "ωB97M-V_charge_on_them_e": 0.54, "B3LYP-D4_bonds_to_the_centre_Å": {"H₂O": [2.125, 2.137, 2.139, 2.141, 2.162, 2.184]}, "ωB97M-V_chemical_potential_less_that_with_no_outer_waters_kJ_per_mol": -15.3}, {"hydrogen_bonds_given_to_the_outer_waters": 11, "hydrogen_bonds_taken_from_them": 4, "ωB97M-V_charge_on_them_e": 0.56, "B3LYP-D4_bonds_to_the_centre_Å": {"H₂O": [2.119, 2.123, 2.126, 2.138, 2.162, 2.198]}, "ωB97M-V_chemical_potential_less_that_with_no_outer_waters_kJ_per_mol": -17.9}]}, {"species": "C₄H₄O₅²⁻", "spin": "singlet", "the_ligands'_movable_protons_are_on": {"alcohol O": 1}, "most_positive_proton": {"on": "O", "ωB97M-V_charge_e": 0.385, "B3LYP-D4_bond_length_Å": 0.98}, "ωB97M-V_most_negative_donor's_charge_e": -0.79, "ωB97M-V_levels_eV": {"highest filled": -9.308, "lowest empty": 1.09}, "ωB97M-V_dipole_D": 3.15, "ωB97M-V_SMD_solvation_energy_kJ_per_mol": -828.4, "B3LYP-D4_zero_point_energy_kJ_per_mol": 221.4, "symmetry_number": 1, "searched": {"relaxations by the learned potential": 220, "constitutions ranked by DFT": 3, "forms that DFT began to relax": 3}, "its_clusters_with_outer_waters": [{"hydrogen_bonds_given_to_the_outer_waters": 0, "hydrogen_bonds_taken_from_them": 8, "ωB97M-V_charge_on_them_e": -0.61, "ωB97M-V_chemical_potential_less_that_with_no_outer_waters_kJ_per_mol": -26.5}, {"hydrogen_bonds_given_to_the_outer_waters": 0, "hydrogen_bonds_taken_from_them": 10, "ωB97M-V_charge_on_them_e": -0.67, "ωB97M-V_chemical_potential_less_that_with_no_outer_waters_kJ_per_mol": -29.2}, {"hydrogen_bonds_given_to_the_outer_waters": 0, "hydrogen_bonds_taken_from_them": 8, "ωB97M-V_charge_on_them_e": -0.6, "ωB97M-V_chemical_potential_less_that_with_no_outer_waters_kJ_per_mol": -18.8}]}, {"species": "[Zn(C₄H₄O₅)(H₂O)₅]", "spin": "singlet", "coordination_number": 6, "shape": "octahedral", "opposite_each_other": ["H₂O and H₂O", "H₂O and H₂O", "H₂O and carboxyl O (like atom 4) of C₄H₄O₅"], "bonds_to_the_centre": [{"donor": "carboxyl O (like atom 4) of C₄H₄O₅", "B3LYP-D4_lengths_Å": [2.059], "ωB97M-V_bond_orders": [0.13]}, {"donor": "H₂O", "B3LYP-D4_lengths_Å": [2.12, 2.137, 2.15, 2.151, 2.155], "ωB97M-V_bond_orders": [0.11, 0.12, 0.11, 0.1, 0.1]}], "ωB97M-V_charges_e": {"Zn": 1.56, "C₄H₄O₅": -1.64, "H₂O, on average": 0.01}, "the_ligands'_movable_protons_are_on": {"alcohol O": 1}, "most_positive_proton": {"on": "O", "ωB97M-V_charge_e": 0.432, "B3LYP-D4_bond_length_Å": 0.971}, "ωB97M-V_levels_eV": {"highest filled": -9.827, "lowest empty": 0.444}, "ωB97M-V_dipole_D": 20.12, "ωB97M-V_SMD_solvation_energy_kJ_per_mol": -243.0, "B3LYP-D4_zero_point_energy_kJ_per_mol": 552.6, "symmetry_number": 4, "searched": {"relaxations by the learned potential": 264, "constitutions ranked by DFT": 32, "forms that DFT began to relax": 9}, "other_forms": [{"form": "[Zn(C₄H₄O₅)(H₂O)₃]", "spin": "singlet", "shape": "octahedral", "donors": {"alcohol OH of C₄H₄O₅": 1, "carboxyl O (like atom 4) of C₄H₄O₅": 1, "carboxyl O (like atom 2) of C₄H₄O₅": 1, "H₂O": 3}, "the_ligands'_movable_protons_are_on": {"alcohol O, bound to the centre": 1}, "free_energy_above_it_with_no_outer_waters_kJ_per_mol": {"ωB97M-V": -10.6, "PBE0-D3(BJ)": -7.3, "r²SCAN-D4": -0.4, "LC-ωPBE-D3(BJ)": -19.0}}, {"form": "[Zn(C₄H₄O₅)(H₂O)₄]", "spin": "singlet", "shape": "octahedral", "donors": {"carboxyl O (like atom 4) of C₄H₄O₅": 2, "H₂O": 4}, "the_ligands'_movable_protons_are_on": {"alcohol O": 1}, "free_energy_above_it_with_no_outer_waters_kJ_per_mol": {"ωB97M-V": 8.8, "PBE0-D3(BJ)": 10.2, "r²SCAN-D4": 14.1, "LC-ωPBE-D3(BJ)": 5.0}}], "B3LYP-D4_harmonic_wavenumbers_cm⁻¹": "34 55 64 83 90 94 110 111 118 125 134 140 148 152 178 197 203 229 239 245 260 293 305 320 327 337 353 359 398 412 412 416 425 508 543 546 550 557 582 595 607 648 697 825 838 856 878 916 946 984 1036 1095 1199 1234 1322 1339 1354 1378 1445 1454 1560 1571 1578 1582 1597 1599 1606 3018 3063 3087 3120 3249 3273 3622 3752 3753 3799 3800 3803 3827 3828", "B3LYP-D4_atoms_Å": "Zn 0.000 0.000 0.000; O -3.263 2.950 -2.103; C -2.311 3.651 -1.312; C -2.543 3.412 0.183; C -1.998 2.097 0.724; O -1.666 1.204 -0.122; O -1.882 1.961 1.969; C -0.881 3.275 -1.747; O -0.771 2.559 -2.782; O 0.076 3.703 -1.047; H -2.418 4.736 -1.497; H -3.626 3.449 0.386; H -2.095 4.226 0.771; O 1.321 1.681 0.230; O -0.327 -0.168 2.106; O 1.756 -1.239 0.099; O 0.221 0.150 -2.103; O -1.151 -1.796 -0.307; H 2.526 -0.775 0.466; H -0.827 -2.361 -1.027; H 1.142 0.059 -2.392; H 0.935 2.469 -0.237; H 0.463 -0.011 2.647; H -2.735 2.490 -2.784; H -0.078 1.042 -2.428; H 1.415 1.950 1.157; H 1.653 -2.035 0.645; H -0.929 0.623 2.246; H -1.193 -2.374 0.473", "forms_compared_with_outer_waters": {"about": "Each is from its own search, and as DFT left it. Their free energies are by ωB97M-V and the learned potential's vibrations, and are unsure by about 10 kJ/mol. ", "forms": [{"form": "[Zn(C₄H₄O₅)(H₂O)₅]", "spin": "singlet", "shape": "octahedral", "donors": {"carboxyl O (like atom 4) of C₄H₄O₅": 1, "H₂O": 5}, "the_ligands'_movable_protons_are_on": {"alcohol O": 1}, "free_energy_kJ_per_mol": 0}, {"form": "[Zn(C₄H₄O₅)(H₂O)₃]", "spin": "singlet", "shape": "octahedral", "donors": {"alcohol OH of C₄H₄O₅": 1, "carboxyl O (like atom 4) of C₄H₄O₅": 1, "carboxyl O (like atom 2) of C₄H₄O₅": 1, "H₂O": 3}, "the_ligands'_movable_protons_are_on": {"alcohol O, bound to the centre": 1}, "free_energy_kJ_per_mol": 16}]}, "its_clusters_with_outer_waters": [{"hydrogen_bonds_given_to_the_outer_waters": 7, "hydrogen_bonds_taken_from_them": 9, "ωB97M-V_charge_on_them_e": -0.01, "B3LYP-D4_bonds_to_the_centre_Å": {"carboxyl O (like atom 4) of C₄H₄O₅": [2.083], "H₂O": [2.12, 2.13, 2.141, 2.159, 2.194]}, "ωB97M-V_chemical_potential_less_that_with_no_outer_waters_kJ_per_mol": -27.3}], "the_first_cluster's_B3LYP-D4_atoms_Å": "Zn 0.000 0.000 0.000; O -3.040 3.232 -2.164; C -1.922 3.861 -1.544; C -2.022 3.785 -0.022; C -1.687 2.433 0.587; O -1.465 1.468 -0.202; O -1.610 2.349 1.845; C -0.619 3.268 -2.106; O -0.730 2.467 -3.074; O 0.475 3.630 -1.586; H -1.912 4.930 -1.827; H -3.040 4.071 0.286; H -1.352 4.527 0.435; O 1.467 1.629 0.101; O -0.231 0.065 2.146; O 1.589 -1.400 0.102; O 0.167 0.001 -2.135; O -1.482 -1.524 -0.114; H 2.370 -1.012 0.560; H -1.329 -2.114 -0.888; H 1.122 -0.126 -2.391; H 1.254 2.272 -0.609; H 0.613 0.285 2.623; H -2.664 2.680 -2.879; H -0.138 0.844 -2.538; H 1.339 2.149 0.932; H 1.388 -2.262 0.555; H -0.806 0.875 2.223; H -1.506 -2.077 0.696; O 1.035 3.259 2.314; H 1.141 4.063 1.747; H 0.072 3.083 2.323; O 3.567 0.197 1.097; H 4.487 0.201 0.795; H 3.087 0.862 0.556; O 1.179 5.288 0.469; H 2.076 5.571 0.236; H 0.875 4.741 -0.297; O -4.738 1.525 -0.743; H -4.138 2.138 -1.225; H -5.629 1.814 -0.986; O -1.179 -2.460 2.471; H -0.896 -1.518 2.573; H -1.805 -2.649 3.185; O 2.074 0.864 3.366; H 1.875 1.794 3.133; H 2.745 0.596 2.702; O 1.244 1.985 -4.953; H 0.525 2.131 -4.294; H 1.425 1.034 -4.913; O 2.715 -0.707 -2.479; H 2.575 -1.164 -1.628; H 3.346 0.028 -2.279; O 1.011 -3.693 1.400; H 0.190 -3.396 1.860; H 0.726 -4.401 0.802; O 2.792 3.352 -3.067; H 2.416 2.881 -3.844; H 1.999 3.472 -2.493; O -0.901 -2.530 -2.592; H -0.147 -3.137 -2.655; H -0.504 -1.630 -2.628; O 4.403 1.414 -2.066; H 3.830 2.168 -2.371; H 4.594 1.599 -1.134"}], "run_times": ["a search by a learned potential (OrbMol-v2, with a cheap continuum), with single points by B3LYP-D4 in C-PCM water in PySCF, 2 runs (3 to 22 atoms): 18 to 226 s each on 8 vCPUs (AMD EPYC).", "relaxation of the likeliest forms by B3LYP-D4 in C-PCM water, in PySCF (19 atoms): 412 s on 8 vCPUs (AMD EPYC).", "a search by a learned potential (OrbMol-v2, with a cheap continuum), with single points and forces by B3LYP-D4 in C-PCM water in PySCF (19 atoms): 164 s on 8 vCPUs (AMD EPYC).", "relaxation of the likeliest forms by B3LYP-D4 in C-PCM water, in PySCF, 2 runs (3 to 13 atoms): 17 to 123 s each on 4 vCPUs (AMD EPYC).", "vibrations by B3LYP-D4 in C-PCM water, in PySCF, 2 runs (3 to 13 atoms): 5 to 327 s each on 4 vCPUs (AMD EPYC).", "def2-TZVPD single points in PySCF, in four functionals in SMD water, and in ωB97M-V also in C-PCM and a vacuum, 8 runs (3 to 23 atoms): 11 to 1,133 s each on 4 vCPUs (AMD EPYC, Intel Xeon).", "vibrations by B3LYP-D4 in C-PCM water, in PySCF, 5 runs (16 to 29 atoms): 155 to 1,771 s each on 16 vCPUs (AMD EPYC).", "a search of outer waters by a learned potential (OrbMol-v2, with a cheap continuum), 8 runs (49 to 65 atoms): 774 to 1,653 s each on 32 vCPUs (AMD EPYC).", "relaxation with outer waters by B3LYP-D4 in C-PCM water, in PySCF, 7 runs (49 to 59 atoms): 631 to 1,512 s each on 16 vCPUs (AMD EPYC, Intel Xeon).", "vibrations with outer waters by B3LYP-D4 in C-PCM water, in PySCF, 16 runs (49 to 65 atoms): 943 to 3,875 s each on 32 vCPUs (AMD EPYC, Intel Xeon).", "def2-TZVPD single points in PySCF, in three functionals in SMD water, 6 runs (49 to 55 atoms): 929 to 1,275 s each on 16 vCPUs (AMD EPYC, Intel Xeon).", "a search by a learned potential (OrbMol-v2, with a cheap continuum), with single points by B3LYP-D4 in C-PCM water in PySCF (13 atoms): 95 s on 16 vCPUs (AMD EPYC).", "a search by a learned potential (OrbMol-v2, with a cheap continuum), with single points and forces by B3LYP-D4 in C-PCM water in PySCF (29 atoms): 1,230 s on 16 vCPUs (AMD EPYC).", "relaxation of the likeliest forms by B3LYP-D4 in C-PCM water, in PySCF (29 atoms): 926 s on 16 vCPUs (AMD EPYC).", "def2-TZVPD single points in PySCF, in four functionals in SMD water, and in ωB97M-V also in C-PCM and a vacuum, 3 runs (26 to 29 atoms): 642 to 1,106 s each on 8 vCPUs (AMD EPYC, Intel Xeon).", "relaxation with outer waters by B3LYP-D4 in C-PCM water, in PySCF (65 atoms): 1,077 s on 32 vCPUs (AMD EPYC).", "def2-TZVPD single points in PySCF, in three functionals in SMD water, 2 runs (59 to 65 atoms): 1,538 to 1,577 s each on 32 vCPUs (AMD EPYC, Intel Xeon)."]}